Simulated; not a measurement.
{"formula": "Ag2ZnGeS4", "space_group": "I-4", "property": "electric field gradients and quadrupole couplings", "method": {"name": "r²SCAN", "program": "dft", "known_error": "In our tests on 74 crystals, 83 quadrupole couplings of various elements lay typically 10% from the measured ones, and within 25% four times in five, though small ones can be far off."}, "notes": ["The gradients are for atoms at rest. Vzz is the tensor's principal value of largest size. A coupling is the size of eQVzz/h, for the isotope's tabulated quadrupole moment Q (Stone, IAEA, INDC(NDS)-0833, 2021). A site's number counts its element's sites in the structure's order.", "The remaining notes are on the crystal's structure and ground state.", "r²SCAN puts Cu's and Ag's filled d levels too high, so such a compound's gap is typically 0.6 to 1.1 eV too narrow, and can close."], "values": {"sites": {"Ag1": {"Vzz_1e21_V_per_m2": 2.39, "asymmetry": 0.0}, "Ag2": {"Vzz_1e21_V_per_m2": 8.25, "asymmetry": 0.0}, "Zn": {"Vzz_1e21_V_per_m2": -0.52, "asymmetry": 0.0, "Vzz_axis": "along c", "isotope": "67Zn", "quadrupole_coupling_size_MHz": 1.53, "highest_NQR_line_MHz": 0.458}, "Ge": {"Vzz_1e21_V_per_m2": -0.024, "asymmetry": 0.0, "isotope": "73Ge", "quadrupole_coupling_size_MHz": 0.114, "highest_NQR_line_MHz": 0.019}, "S": {"Vzz_1e21_V_per_m2": 12.8, "asymmetry": 0.37, "isotope": "33S", "quadrupole_coupling_size_MHz": 21.5, "highest_NQR_line_MHz": 11.0}}}, "structure": {"cell": {"a": 5.744, "c": 10.411}, "sites": [["Ag", "2a", 0, 0, 0], ["Ag", "2c", 0, 0.5, 0.25], ["Zn", "2b", 0, 0, 0.5], ["Ge", "2d", 0, 0.5, 0.75], ["S", "8g", 0.2101, 0.2598, 0.6275]], "relaxed_in": "r²SCAN", "starting_structure": "a calculated one from the Materials Project"}, "ground_state": {"method": "r²SCAN", "program": "dft", "energy_above_hull_meV_per_atom": 0, "magnetic_order": "none"}, "run_times": {"this_property": ["r²SCAN single point with electric field gradients (8 atoms, 245 k-points): 10 s on 4 vCPUs (AMD EPYC)."]}}